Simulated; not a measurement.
{"formula": "YPd3Au3", "space_group": "R-3", "property": "plasma frequency and Fermi velocity", "method": {"name": "r²SCAN", "program": "The DFT code and BoltzTraP2 26.3.1", "known_error": "In our tests on 28 metals, its plasma frequencies missed the measured ones by 13% in the median and were mostly too high, most of all in the magnets Fe and FeSn, at 1.7 and 2.6 times the measured."}, "notes": ["BoltzTraP2 interpolated the bands from 3658 irreducible k-points. The sums over the Fermi surface are at 300 K, without spin–orbit coupling. The plasma frequency is Drude's, unscreened. All electrons are taken to have one mean free path λ, which isn't calculated. Correlations that make electrons heavier are left out."], "values": {"plasma_frequency_eV": 3.5, "rms_fermi_velocity_1e5_m_per_s": 4.69, "resistivity_times_mean_free_path_1e-16_ohm_m2": 20.0, "lowest_plasma_frequency_eV": 3.49, "highest_plasma_frequency_eV": 3.5, "resistivity_times_mean_free_path_along_best_axis_1e-16_ohm_m2": 19.8, "resistivity_times_mean_free_path_along_worst_axis_1e-16_ohm_m2": 20.1}, "structure": {"cell": {"a": 7.686, "c": 14.408}, "sites": [["Y", "6c", 0, 0, 0.2394], ["Pd", "18f", 0.0433, 0.2392, 0.9218], ["Au", "18f", 0.0354, 0.2384, 0.4193]], "relaxed_in": "r²SCAN", "starting_structure": "a calculated one from the Alexandria database"}, "ground_state": {"method": "r²SCAN", "program": "dft", "energy_above_hull_meV_per_atom": 59, "magnetic_order": "none"}, "notes_on_the_results": {"notes": ["The plasma frequency is 3.50 eV in the ab plane and 3.49 along c, with a root mean square of 3.50. On their own k-mesh, these sums have 0.37 states per eV and atom at the Fermi level.", "The resistivity times λ is 20.1 × 10⁻¹⁶ Ω m² in the ab plane and 19.8 along c, with a harmonic mean of 20.0."]}, "run_times": {"this_property": ["r²SCAN single point with band energies, 14 runs (14 atoms, 175 k-points): from 9 s (bands at 60 k-points) to 2.0 min (bands at 731 k-points) on 16 vCPUs, summing to 12 min.", "BoltzTraP2, band interpolation and Boltzmann transport, 4 runs (14 atoms, 7 bands): from 3 s (60 irreducible k-points) to 16 s (1,342 irreducible k-points) on 4 vCPUs (Intel Xeon), summing to 28 s.", "BoltzTraP2, band interpolation and Boltzmann transport (14 atoms, 7 bands, 3,658 irreducible k-points): 37 s on 32 vCPUs (Intel Xeon).", "Together these used 3.7 vCPU-hours."]}}